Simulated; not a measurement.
{"formula": "AgBi4F13", "space_group": "I-4", "property": "band gap under pressure", "method": {"name": "r²SCAN, from cells of slightly less and more volume with the shape and atoms relaxed, at 0 K", "program": "dft", "known_error": "In our tests of r²SCAN on nine mostly stiff crystals without moments, the gap's dE/d ln V was on average 1.0 eV from the measured one and its dE/dP 7 meV per GPa, though a soft crystal's error per GPa can be many times that."}, "notes": ["The slopes leave out spin–orbit coupling, which can change them.", "The remaining notes are on the crystal's structure and ground state.", "r²SCAN puts Cu's and Ag's filled d levels too high, so such a compound's gap is typically 1 to 2 eV too narrow, and can close.", "With spin–orbit coupling a gap in r²SCAN is usually too narrow, so it needn't be nearer the real one than the gap without."], "caution": "Some of these results are doubtful; see the notes after them.", "values": {"gap_slope_with_pressure_meV_per_GPa": -0.4, "gap_slope_with_log_volume_eV": 0.02, "least_direct_gap_slope_with_log_volume_eV": 0.19, "hydrostatic_bulk_modulus_GPa": 52.5}, "structure": {"cell": {"a": 9.093, "c": 6.043}, "sites": [["Ag", "2a", 0, 0, 0], ["Bi", "8g", 0.0618, 0.2976, 0.5095], ["F", "2c", 0, 0.5, 0.25], ["F", "8g", 0.0665, 0.3588, 0.8935], ["F", "8g", 0.0834, 0.8588, 0.6871], ["F", "8g", 0.1204, 0.7704, 0.2765]], "relaxed_in": "r²SCAN", "starting_structure": "a guess, made by putting other elements into another crystal's structure, and relaxing or resizing it with learned potentials"}, "ground_state": {"method": "r²SCAN", "program": "dft", "energy_above_hull_meV_per_atom": 0, "band_gap_eV": 4.33, "band_gap_with_spin_orbit_eV": 3.49, "magnetic_order": "none"}, "notes_on_the_results": {"notes": ["With 2% less and more volume (steps of 0.02 in ln V), and the shape and atoms relaxed, the pressure changes by +1.16 and −0.95 GPa, which is a bulk modulus of 52.5 GPa. Each 1% of volume changes a by 0.37% and c by 0.27%.", "The r²SCAN gap changes by +2 meV when squeezed and by +3 meV when stretched, so dE/d ln V is 0.02 eV and dE/dP is −0.4 meV per GPa. The two sides differ, so that slope is rough.", "The least direct gap changes by −4 meV when squeezed and by +4 meV when stretched, so its dE/d ln V is 0.19 eV and its dE/dP is −3.6 meV per GPa.", "A slope of under 1 eV in the volume is within the method's error, so even its sign is unsure."]}, "run_times": {"this_property": ["r²SCAN relaxation in a fixed cell, 7 runs (18 atoms, 160 k-points): from 18 s (1 step) to 45 s (5 steps) on 16 vCPUs (AMD EPYC), summing to 3.0 min.", "r²SCAN single point with band energies, 3 runs (18 atoms, 45 k-points, bands at 29 k-points): 19 to 25 s each on 4 vCPUs (AMD EPYC), summing to 64 s.", "Together these used 53 vCPU-minutes."]}}